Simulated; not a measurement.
{"formula": "Y2ScPd2", "space_group": "P4/mbm", "property": "relaxed structure and formation energy", "method": {"name": "r²SCAN", "program": "dft", "known_error": "On alloys and other crystals with few anions or none in our tests, it missed measured formation enthalpies by 0.05 eV per atom and volumes by 1.5% on average. Its competing phases and elements may have used any of our builds. Put on one zero, their energies agreed within 0.13 meV per atom in nine of ten, but about one magnetic run in fifty ended in another state."}, "notes": ["A learned potential took the relaxation's first steps, and DFT finished it. No distortion of lower symmetry was looked for, except any that an order of spins or orbitals brings, so the crystal may be unstable against one.", "The hull is built from a list of measured and predicted phases of these elements, in the same method. Most of those were relaxed by a learned potential and then loosely by DFT, which in a few left the potential's cell as it was.", "In our tests the cohesive energies of 22 transition metals missed by 0.4 eV per atom on average, and a compound carries its elements' errors in proportion.", "The states at the Fermi level are averaged over about 0.1 eV.", "The formation energy is relative to hcp Y (ferromagnetic in r²SCAN, unlike the real metal; the moments lower that metal by about 40 meV per Y atom), hcp Sc (ferromagnetic in r²SCAN, unlike the real metal; the moments lower that metal by about 40 meV per Sc atom) and fcc Pd (ferromagnetic in r²SCAN, unlike the real metal; the moments lower that metal by about 10 meV per Pd atom).", "Our list of phases has no other structure of this formula, so none was compared."], "structure": {"cell": {"a": 7.487, "c": 4.06}, "sites": [["Y", "4g", 0.169, 0.669, 0], ["Sc", "2b", 0, 0, 0.5], ["Pd", "4h", 0.3655, 0.8655, 0.5]], "relaxed_in": "r²SCAN", "before_relaxation": {"source": "a calculated one from the Open Quantum Materials Database", "space_group": "P4/mbm", "cell": {"a": 7.518, "c": 4.043}, "sites": [["Y", "4g", 0.1691, 0.6691, 0], ["Sc", "2b", 0, 0, 0.5], ["Pd", "4h", 0.3655, 0.8655, 0.5]]}}, "values": {"formation_energy_eV_per_atom": -0.728, "energy_above_hull_meV_per_atom": 33, "cohesive_energy_eV_per_atom": 4.82, "band_gap_eV": 0.0, "states_at_fermi_level_per_eV_per_atom": 0.75, "unenhanced_sommerfeld_coefficient_mJ_per_K2_per_mol_of_atoms": 1.76, "density_g_per_cm3": 6.36, "volume_Å3_per_atom": 22.76, "magnetic_order": "none", "dimensions_of_bonding": 3, "is_polar": false, "nearest_neighbours_Å": {"Pd–Pd": 2.85, "Y–Pd": 2.91, "Sc–Pd": 2.92}, "neighbours": {"Y": "6 Pd (2 at 2.91 and 4 at 3.06 Å), 4 Sc at 3.44 Å and 1 Y at 3.58 Å", "Sc": "4 Pd at 2.92 Å and 8 Y at 3.44 Å [distorted cuboctahedron]", "Pd": "1 Pd at 2.85 Å, 6 Y (2 at 2.91 and 4 at 3.06 Å) and 2 Sc at 2.92 Å"}, "lowest_mixture_of_other_formulas": [{"formula": "YScPd", "space_group": "Pnma", "share_of_atoms": 0.6, "formation_energy_eV_per_atom": -0.655, "structure_is_by_analogy": true}, {"formula": "YPd", "space_group": "Cmcm", "share_of_atoms": 0.4, "formation_energy_eV_per_atom": -0.921, "structure_is_from": "the Materials Project"}], "energy_above_that_mixture_meV_per_atom": 33}, "notes_on_the_results": {"notes": ["The relaxed crystal is itself among the listed phases, one from OQMD.", "No lower state came from starting with parallel or opposed spins."]}, "run_times": {"relaxation_and_ground_state": ["The learned potential PET-MAD, first guess at the structure, which DFT may not use (10 atoms): 12 s on 4 vCPUs (AMD EPYC).", "r²SCAN single point, 11 runs (10 atoms): from 8 s (192 k-points, light settings) to 18 s (160 k-points, spin-polarised, light settings) on 4 vCPUs (AMD EPYC), summing to 2.6 min.", "r²SCAN single point, 6 runs (spin-polarised, light settings): from 11 s (10 atoms, 160 k-points) to 23 s (20 atoms, 80 k-points) on 16 vCPUs (AMD EPYC), summing to 90 s.", "r²SCAN relaxation (10 atoms, 160 k-points, 5 steps): 27 s on 4 vCPUs (AMD EPYC).", "r²SCAN single point with band energies (10 atoms, 192 k-points, bands at 119 k-points): 8 s on 16 vCPUs (AMD EPYC).", "Together these used 39 vCPU-minutes."]}}